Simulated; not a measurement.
{"formula": "Ca2Cu2ZrS5", "space_group": "C2/m", "property": "lattice thermal conductivity", "of": {"temperature_K": 600}, "method": {"name": "the phonons' Boltzmann equation with three-phonon, four-phonon and isotope scattering, and wave-like tunnelling between branches, on forces from r²SCAN", "program": "The DFT code, phono3py 4.13 and FourPhonon 1.3, with our own scripts for the force constants", "known_error": "In our tests near 300 K, some in PBEsol, crystals that were too anharmonic for this method or had imaginary modes came out at 0.3 to 4 times the measured value."}, "notes": ["The crystal is taken as perfectly ordered, and any mixing of its elements on one kind of site, as in a solid solution, would usually lower the conductivity, and greatly if their masses differ widely.", "An element's sites are numbered in the order in which the structure lists them.", "Wavevectors q are in the reciprocal axes of the conventional cell.", "The remaining notes are on the crystal's structure and ground state.", "r²SCAN puts Cu's and Ag's filled d levels too high, so such a compound's gap is typically 0.6 to 1.1 eV too narrow, and can close."], "caution": "Some of these results are doubtful; see the notes after them.", "structure": {"cell": {"a": 12.559, "b": 3.772, "c": 9.126, "beta": 116.22}, "sites": [["Ca", "4i", 0.1669, 0, 0.7043], ["Cu", "4i", 0.4376, 0, 0.7042], ["Zr", "2a", 0, 0, 0], ["S", "2d", 0, 0.5, 0.5], ["S", "4i", 0.1658, 0, 0.2961], ["S", "4i", 0.3827, 0, 0.0649]], "relaxed_in": "r²SCAN", "starting_structure": "a guess, made by putting other elements into a structure that a learned potential had relaxed, and scaling its cell"}, "values": {"conductivity_W_per_m_K": null}, "ground_state": {"method": "r²SCAN", "program": "dft", "energy_above_hull_meV_per_atom": 11, "magnetic_order": "none"}, "notes_on_the_results": {"notes": ["The conductivity isn't settled, since in displacements as large as thermal motion's at 600 K the cubic forces are 31.5% of the harmonic ones, and we trust force constants of the lattice at rest only up to 30%. The fitted force constants give no imaginary phonon.", "Its phonons' widths are on average 10.6% of their frequencies, where we trust this perturbation theory only up to 8%. The solution itself came to 0.94 W/(m K), as a mean over directions. That and the figures below may be far off, and count as no values. In our tests, crystals that were too anharmonic mostly came out at 0.4 to 0.9 times their measured conductivities, but CuI at 4 times. The force constants were fitted to the forces in 142 randomly displaced supercells, without the long-range forces of Born charges, for which the crystal's gap in r²SCAN is too narrow.", "By direction, the solution came to 0.77 W/(m K) along a, 1.43 along b and 0.69 along c, and its principal values are 0.58, 0.80 and 1.43. The lowest lies 20° from the normal to a and b.", "The heat capacity is 2.09 MJ/(m³ K). In displacements as large as classical thermal motion's, the cubic forces are 31% of the harmonic ones. The strongest bonds set that figure, which says little of a loosely held atom. Over all the modes, most of which carry little heat, the phonons' widths are on average 10.6% of their frequencies. Four-phonon collisions make 21% of the scattering of those that carry the heat.", "Half of the heat is carried by phonons below 49 cm⁻¹, and nine tenths below 169, in a spectrum that reaches 341. Half is carried by free paths of over 4.8 nm, in modes that hold 0.82% of the heat capacity. Half is carried by phonons that are faster than 2.6 km/s, and half by those that live longer than 1.9 ps. These medians follow whichever modes still carry the heat, so more scattering can raise them. Those figures are of the mean over directions. In the worst one, half of the heat is carried by modes that hold 0.21% of the heat capacity, and the carriers' velocities have a median component that way of 1.7 km/s, and their lifetimes a median of 3.0 ps. In the best, those are 1.4%, 2.1 km/s and 1.1 ps.", "By frequency, 51% of the heat is carried below 50 cm⁻¹, and from there, in steps of 25 cm⁻¹, the shares are 16, 13, 5, 3, 3, 1, 2 and 2%, with 4% above 250. By branch, counted from the lowest at each wavevector, the first 6 carry 16, 28, 22, 3, 3 and 3%, and the other 24 together 24%.", "These are the 8 modes with the largest shares of the heat on this mesh of 1,050 wavevectors, each with its number of equivalent wavevectors, its frequency, speed and lifetime, and their joint share: branch 3 at q = (1/5, 0, −1/7), ×2, 33 cm⁻¹, 5.2 km/s, 13 ps, 4.2%; branch 2 at q = (1/5, 1/15, 0), ×4, 26 cm⁻¹, 3.1 km/s, 13 ps, 2.6%; branch 3 at q = (0, 0, 1/7), ×2, 28 cm⁻¹, 4.9 km/s, 8.7 ps, 2.5%; branch 3 at q = (1/5, 0, 0), ×2, 29 cm⁻¹, 5.0 km/s, 7.9 ps, 2.4%; branch 2 at q = (1/5, 1/15, −1/7), ×4, 28 cm⁻¹, 3.1 km/s, 11 ps, 2.3%; branch 3 at q = (0, 1/15, 0), ×2, 37 cm⁻¹, 6.0 km/s, 4.6 ps, 2.2%; branch 3 at q = (0, 1/15, 1/7), ×4, 43 cm⁻¹, 5.2 km/s, 3.0 ps, 1.7%; branch 3 at q = (1/5, 1/15, −1/7), ×4, 46 cm⁻¹, 5.2 km/s, 2.9 ps, 1.6%. The modes nearest Γ also stand for the longer waves that the mesh misses, so their shares, and those of the lowest frequencies, depend on the mesh. The four-phonon rates are sampled at random, so the lifetime and share of a mode that is scattered mostly that way can be far off.", "It would be 21% higher without four-phonon scattering, the same with one isotope of each element, and 2% lower by relaxation times, which treat every collision as resisting the flow. Tunnelling between modes gives 34% of it, or 0.32 W/(m K), which is left out of the shares of the heat above. Our own correction for the longest sound waves, which phono3py's mesh samples poorly, gives 9% of the conductivity. In grains of 100 nm, whose walls scatter every phonon, it is 0.86 W/(m K), or 91% as much. That includes 0.32 W/(m K) of tunnelling, which was calculated again with the walls' scattering added to the modes' widths. Of the heat in those grains, tunnelling aside, half is carried below 58 cm⁻¹ and nine tenths below 178, and the lowest three branches carry 62%. With tunnelling, the conductivity within such a grain is 0.69 W/(m K) along a, 1.35 along b and 0.62 along c. Tunnelling isn't calculated again for the mean values without four-phonon scattering and with one isotope of each element, but is held at 0.32 W/(m K).", "By the fitted force constants, the lowest optical mode at Γ is 65 cm⁻¹, moving the atoms mostly along b, with 57% of its kinetic energy on Zr, 26% on Cu and 13% on S; and the lowest mode of the waves that double the cell, at q = (0, 0, 1/2), is 35 cm⁻¹, with 40% of its kinetic energy on S (17% on S2 and 16% on S1), 31% on Cu and 29% on Ca. Under 40 cm⁻¹ the fit can be off by tens of cm⁻¹, and can hide a weak instability. A mode can be low because its atoms are heavy, so these shares needn't show which atom is held most loosely.", "At 600 K its phonons are strongly damped. Heat then also shifts their frequencies, which is left out, and can change the value by a third or more.", "A separate calculation of its harmonic spectrum, by frozen waves, found no imaginary mode at its own wavevectors."]}, "run_times": {"this_property": ["Drawing of randomly displaced supercells: 1 s on 4 vCPUs (AMD EPYC).", "r²SCAN single point, 146 runs: from 12 s (30 atoms, 3×3×3 k-mesh) to 54 s (50 atoms, 48 k-points) on 16 vCPUs (AMD EPYC), summing to 53 min.", "phono3py and FourPhonon, phonon Boltzmann transport with three-phonon scattering and randomly sampled four-phonon processes, after a fit of force constants to given forces (10 atoms, 1,050 three-phonon q-points): 5.7 min on 16 vCPUs (AMD EPYC).", "Together these used 16 vCPU-hours."]}}